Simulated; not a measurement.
{"formula": "LiNbAs2O7", "space_group": "P1", "property": "relaxed structure and formation energy", "method": {"name": "r²SCAN", "program": "dft", "known_error": "On oxides and halides in our tests, it missed measured formation enthalpies by 0.07 eV per atom and volumes by 1% on average. Its competing phases and elements may have used any of our builds. Put on one zero, their energies agreed within 0.13 meV per atom in nine of ten, but about one magnetic run in fifty ended in another state."}, "notes": ["A learned potential took the relaxation's first steps, and DFT finished it. No distortion of lower symmetry was looked for, except any that an order of spins or orbitals brings, so the crystal may be unstable against one.", "The hull is built from a list of measured and predicted phases of these elements, in the same method. Most of those were relaxed by a learned potential and then loosely by DFT, which in a few left the potential's cell as it was.", "In our tests the cohesive energies of 22 transition metals missed by 0.4 eV per atom on average, and a compound carries its elements' errors in proportion.", "A label such as As1 counts that element's sites, in the structure's order.", "The formation energy is relative to bcc Li, bcc Nb, black As (not its usual form) and O₂ molecules.", "Our list of phases has no other structure of this formula, so none was compared.", "In a wide-gap oxide of Ti, V, Nb, Ta, Mo or W, the gap in r²SCAN is typically 0 to 15% below the measured edge of absorption, by our tests."], "values": {"formation_energy_eV_per_atom": -1.947, "energy_above_hull_meV_per_atom": 50, "cohesive_energy_eV_per_atom": 5.01, "band_gap_eV": 3.35, "gap_is_direct": false, "least_direct_gap_eV": 3.39, "density_g_per_cm3": 4.13, "volume_Å3_per_atom": 13.22, "magnetic_order": "none", "dimensions_of_bonding": 3, "is_polar": true, "nearest_neighbours_Å": {"As–O": 1.67, "Nb–O": 1.73, "Li–O": 1.89}, "neighbours": {"Li": "4 O at 1.89 to 2.24 Å [LiO₄, with angles of 73 to 129°; 1 more O at 2.81 Å]", "Nb": "6 O (1 at 1.73 and 5 at 1.95 to 2.31 Å) [NbO₆ octahedron, uneven bonds, angles 78 to 100°]", "As1": "4 O at 1.67 to 1.72 Å [AsO₄ tetrahedron, angles 100 to 115°]", "As2": "3 O (1 at 1.75, 1 at 1.77 and 1 at 1.87 Å) [AsO₃ trigonal pyramid]", "O1": "2 As at 1.72 and 1.87 Å (137° apart) and 1 Li at 2.12 Å", "O2": "1 Nb at 1.73 Å and 1 Li at 1.89 Å", "O3, O4 and O6": "1 As at 1.67 to 1.75 Å and 1 Nb at 1.95 to 2.07 Å (As–O–Nb 132 to 150°)", "O5": "1 As at 1.77 Å, 1 Li at 1.97 Å and 1 Nb at 2.06 Å", "O7": "1 As at 1.68 Å, 1 Li at 2.24 Å and 1 Nb at 2.31 Å"}, "shortest_distances_of_other_pairs_Å": {"Li–Nb": 3.44}, "lowest_mixture_of_other_formulas": [{"formula": "NbO(AsO4)", "space_group": "P4/n", "share_of_atoms": 0.398, "formation_energy_eV_per_atom": -2.112, "structure_is_from": "OQMD"}, {"formula": "Li3AsO4", "space_group": "Pmn2_1", "share_of_atoms": 0.242, "formation_energy_eV_per_atom": -2.087, "structure_is_from": "the Materials Project"}, {"formula": "As2O3", "space_group": "P2_1/c", "share_of_atoms": 0.227, "formation_energy_eV_per_atom": -1.265, "structure_is_from": "the Materials Project"}, {"formula": "Nb9O21(AsO4)", "space_group": "C2", "share_of_atoms": 0.133, "formation_energy_eV_per_atom": -2.746, "structure_is_from": "the Materials Project"}], "energy_above_that_mixture_meV_per_atom": 50}, "structure": {"cell": {"a": 5.055, "b": 5.184, "c": 6.157, "alpha": 109.6, "beta": 100.72, "gamma": 98.46}, "sites": [["Li", "1a", 0, 0, 0], ["Nb", "1a", 0.6222, 0.1454, 0.419], ["As", "1a", 0.1133, 0.7412, 0.5537], ["As", "1a", 0.466, 0.5383, 0.96], ["O", "1a", 0.2137, 0.705, 0.8228], ["O", "1a", 0.3211, 0.1767, 0.2532], ["O", "1a", 0.3975, 0.8043, 0.4601], ["O", "1a", 0.6309, 0.4143, 0.732], ["O", "1a", 0.7106, 0.8586, 0.133], ["O", "1a", 0.8906, 0.4387, 0.3637], ["O", "1a", 0.9639, 0.0148, 0.636]], "relaxed_in": "r²SCAN", "before_relaxation": {"source": "a calculated one from the Alexandria database", "space_group": "P1", "cell": {"a": 5.173, "b": 5.299, "c": 6.183, "alpha": 109.34, "beta": 100.39, "gamma": 98.86}, "sites": [["Li", "1a", 0, 0, 0], ["Nb", "1a", 0.6197, 0.145, 0.4195], ["As", "1a", 0.1077, 0.7391, 0.5546], ["As", "1a", 0.4666, 0.5408, 0.9654], ["O", "1a", 0.2117, 0.7014, 0.826], ["O", "1a", 0.3266, 0.1839, 0.2492], ["O", "1a", 0.3879, 0.8054, 0.4545], ["O", "1a", 0.6299, 0.4082, 0.735], ["O", "1a", 0.7114, 0.8603, 0.135], ["O", "1a", 0.8907, 0.434, 0.3623], ["O", "1a", 0.9567, 0.0083, 0.6433]]}}, "notes_on_the_results": {"notes": ["Through its 4 O, Li shares an edge with 1 As, and corners with 3 Nb and 2 As. Through its 6 O, Nb shares corners with 3 Li and 5 As. Through its 4 O, As1 shares an edge with 1 Li, and corners with 3 Nb and 1 As (As–O–As 137°). Through its 3 O, As2 shares corners with 2 Li, 2 Nb and 1 As (As–O–As 137°).", "No moments survive from a start with parallel spins.", "The band gap is indirect, from a point near k = (0.21, 0.3, −0.29) to the zone-boundary point k = (0, 0.5, −0.5). The least direct gap lies at a point near k = (0.09, 0.37, −0.31). Here k is in the reciprocal axes of the conventional cell."]}, "run_times": {"relaxation_and_ground_state": ["The learned potential PET-MAD, first guess at the structure, which DFT may not use (11 atoms): 15 s on 4 vCPUs (Intel Xeon).", "r²SCAN single point (11 atoms, 80 k-points, spin-polarised): 36 s on 4 vCPUs (Intel Xeon).", "r²SCAN single point (11 atoms, 280 k-points): 19 s on 16 vCPUs (Intel Xeon).", "r²SCAN relaxation (11 atoms, 80 k-points, 8 steps): 12 s on 16 vCPUs (Intel Xeon).", "r²SCAN single point with band energies (11 atoms, 80 k-points, bands at 198 k-points): 22 s on 16 vCPUs (Intel Xeon).", "r²SCAN single point with band energies, 2 runs (11 atoms, 80 k-points): 21 s (bands at 15 k-points) and 26 s (bands at 37 k-points) on 4 vCPUs (Intel Xeon).", "Together these used 21 vCPU-minutes."]}}